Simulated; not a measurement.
{"formula": "GeSi7O16", "space_group": "P3_121", "property": "point defect", "of": {"defect": "Si vacancy", "site_is_one_of": [["Si", "3a", 0.7353, 0, "1/3"], ["Si", "3b", 0.236, 0, "5/6"], ["Si", "3b", 0.7286, 0, "5/6"], ["Si", "6c", 0.2319, 0.5015, 0.3364], ["Si", "6c", 0.2345, 0.501, 0.8372]]}, "method": {"name": "r²SCAN supercell at one k-point, searched from several starting structures in PBEsol, corrected for its size, and set against HSE06's band edges", "program": "VASP 6.6.1, with our DFT code for the band edges and the permittivity, and pydefect 0.10.1 for the correction", "known_error": "This sort of defect wasn't checked systematically, but donors' levels deeper than 0.1 eV were 0.4 eV from measured ones on average, and anion vacancies' 0.6 eV; formation energies were 0.5 eV off for Schottky and Frenkel pairs, nearly all in halides, and a like calculation of neutral oxygen vacancies was 0.8 eV off."}, "notes": ["Only the nearest neighbours are listed, so longer bonds may be left out.", "The remaining notes are on the crystal's structure and ground state.", "The gap in r²SCAN is typically 20 to 30% too narrow, by our tests."], "caution": "Some of these results are doubtful; see the notes after them.", "structure": {"cell": {"a": 9.863, "c": 10.869}, "sites": [["Ge", "3a", 0.2342, 0, "1/3"], ["Si", "3a", 0.7353, 0, "1/3"], ["Si", "3b", 0.236, 0, "5/6"], ["Si", "3b", 0.7286, 0, "5/6"], ["Si", "6c", 0.2319, 0.5015, 0.3364], ["Si", "6c", 0.2345, 0.501, 0.8372], ["O", "6c", 0.0569, 0.8515, 0.28], ["O", "6c", 0.0657, 0.3689, 0.7857], ["O", "6c", 0.0721, 0.3667, 0.2747], ["O", "6c", 0.0735, 0.8663, 0.7739], ["O", "6c", 0.1336, 0.7057, 0.6092], ["O", "6c", 0.1417, 0.7081, 0.1136], ["O", "6c", 0.2057, 0.6379, 0.3937], ["O", "6c", 0.2106, 0.6373, 0.8961]], "relaxed_in": "r²SCAN", "starting_structure": "an ordered model of a disordered alloy, made by putting other elements into a structure from the Materials Project or the Crystallography Open Database and relaxing it with the learned potential PET-OMat"}, "values": {"stable_charges": null, "transition_levels": null, "formation_energy_with_fermi_level_at_valence_band_top_eV": null, "formation_energy_with_fermi_level_in_mid_gap_eV": null}, "ground_state": {"method": "r²SCAN", "program": "our DFT code", "energy_above_hull_meV_per_atom": 13, "magnetic_order": "none"}, "notes_on_the_results": {"notes": ["Charges from +2 to −4 were calculated, in a supercell of 72 atoms whose images lie 9.9 Å apart. There, at one mean-value k-point, away from Γ, VASP relaxed 36 defect structures with PBEsol, and then, with r²SCAN, the best at each charge that the defect held. A relaxation stops, often at its first step in the second functional, once it is predicted to gain under 4 meV more in the first or 8 meV in the second, and that gain is counted. One that runs out of steps may have up to 50 meV left. The size correction (after Kumagai and Oba) uses a static permittivity of 4.6 to 4.8 by axis. Of the five sites that Si has, only three were calculated.", "The band edges are HSE06's, by our DFT code, 7.3 eV apart. Aligned by the mean electrostatic potential, HSE06's valence-band top lies 0.87 eV below r²SCAN's, and its conduction-band bottom 0.34 eV above r²SCAN's, whose gap is 6.09 eV with the supercell's settings. Unless it is said below, a deep level stays put while those edges move, so its depth changes by that edge's shift.", "The defect's levels aren't settled, since at a charge of 0 and −2 the whole cell rearranged. Started from the same rearrangement, the perfect supercell gains nothing that matters in PBEsol, so the rearrangement is the defect's own, and reaches too far for this cell.", "The study goes on without counting those runs of the defect, so none of the numbers below is settled. As the Fermi level rises through the gap, the defect's charge goes from +2 to +1, then 0, then −3, then −4. (+2/+1) lies 0.75 eV above the valence-band top and 6.54 eV below the conduction-band bottom. (+1/0) lies 3.40 eV above the valence-band top and 3.90 eV below the conduction-band bottom. (0/−3) lies 3.83 eV above the valence-band top and 3.46 eV below the conduction-band bottom. It takes more than one electron at once (negative U), and there the charge −1 lies 0.34 eV higher and −2 lies 0.98 eV higher. (−3/−4) lies 6.99 eV above the valence-band top and 0.31 eV below the conduction-band bottom.", "At a charge of −4, its 4 nearest O (at first 1.62 Å away) move about 0.45 Å outwards. At a charge of −3, with one unpaired electron and 92% of the atoms' spin on two O, one Ge atom nearby moves 1.0 Å towards the site, and then has 5 O at 1.76 to 2.04 Å. At a charge of 0, one O atom nearby moves 2.1 Å, into the empty site, and then has 2 O at 1.45 to 1.50 Å, while one other O atom moves 1.0 Å. At a charge of +1, with one unpaired electron and 82% of the atoms' spin on two O, one O atom nearby moves 1.6 Å, into the empty site, and then has 2 O at 1.37 to 1.44 Å, while one other O atom moves 0.8 Å towards the site. At a charge of +2, one O atom nearby moves 1.5 Å, and then has 1 O at 1.42 Å, while one other O atom moves 1.5 Å towards the site, and 4 atoms have between them formed 2 O–O bonds of 1.33 to 1.42 Å.", "Formation energy, not settled: 8.83 eV with the Fermi level in mid-gap (4.68 eV at the valence-band top and −1.87 eV at the conduction-band bottom), under the conditions of growth that favour the defect most, with a chemical potential, counted from the element at 0 K, of −6.86 eV for Si, in equilibrium with O₂ gas at 1000 K and 1 bar and solid SiO₂ from the Materials Project. Under the conditions that favour it least, it costs 3.25 eV more. Where the energy is below zero, the defect would form until it had moved the Fermi level. These energies put the crystal 13 meV per atom above its competing phases of other formulas, which is within the functional's error, so it is taken as level with them, which narrows the chemical potentials' range or fixes them.", "At a charge of +1 the defect can capture an electron from the conduction-band bottom, which frees 3.90 eV. Its luminescence isn't settled, since with the atoms held the charge of 0 came out below its relaxed state, so these numbers are only for information. The relaxation is −0.27 eV within the cell, and 0.11 eV with the correction for its size, which would put the emission's peak at 3.79 eV.", "At a charge of 0, −2 and −3 at least one starting structure didn't settle, or rearranged the whole cell, and is left out. It didn't settle on every site, so a lower one may have been missed. At a charge of −2 or above, the vacancy's holes can bond the anions around it in many ways. So further starting structures brought those anions together, or moved one towards the empty site. The most promising new structures, if any, were also relaxed in r²SCAN, and count where it finds them clearly lower. A still lower one isn't ruled out.", "These further numbers aren't settled. States at a charge of 0 and −2 aren't counted, since the whole cell rearranged. If they are counted, then by r²SCAN's own states, at +2, +1, 0, −1, −2, −3 and −4, (+1/0) lies 2.63 eV above the valence-band top, (0/−2) lies 2.83 eV above the valence-band top and (−2/−3) lies 0.69 eV below the conduction-band bottom. The formation energy in mid-gap is then 6.43 eV, under the conditions of growth that favour the defect most."]}, "run_times": {"this_property": ["Our DFT code, r²SCAN single point (72 atoms, 18 k-points): 17 s on 16 vCPUs (AMD EPYC).", "Our DFT code, HSE06 single point with band energies (72 atoms, 9 k-points, bands at 1 k-point): 2.8 min on 32 vCPUs (AMD EPYC).", "Our DFT code, r²SCAN single point with band energies (72 atoms, 3×3×3 k-mesh, bands at 4 k-points): 16 s on 16 vCPUs (AMD EPYC).", "Our DFT code, r²SCAN DFPT Γ-point phonons, permittivity and Born charges with their ground state (72 atoms, 18 k-points, further k-points of its own for the field's response): 7.2 min on 16 vCPUs (AMD EPYC).", "pydefect, finite-size charge corrections, 35 runs: 2 to 4 s each on 4 vCPUs, summing to 85 s.", "Its runs, timed or not, include those on the perfect crystal, and any on an element, but not those behind its hull of competing phases."]}}